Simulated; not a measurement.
{"title": "On MgCl₂(10-14), Si(CH₃)₃(NMe₂) hands one NMe₂ to one Mg atom, and leaves with one of the surface's halogen atoms", "sort": "barrier of a ligand exchange", "process": "A model of a step in thermal atomic layer etching. Materials and reagents are varied systematically, so this pair needn't be a known or workable etch.", "equation": "Cl* + Si(CH₃)₃(NMe₂) → NMe₂* + SiCl(CH₃)₃", "notation": "A star marks what is bound to the surface. Each gas is the one written molecule, though some would condense or form dimers, as those of Al and Ga do strongly. NMe₂ is dimethylamide.", "surface": "MgCl₂(10-14). The reacting atom is one of the top Mg atoms, chosen for its low coordination. It starts with 5 Cl as neighbours, of which no Cl is terminal. Only paths that hand the ligand to that atom were searched.", "series": [{"series": "On chlorides, heavier halides and chlorinated surfaces, Si(CH₃)₃(NMe₂) hands one NMe₂ to a metal atom, and leaves with one of the surface's halogen atoms", "what_changes": "the surface", "here": "MgCl₂(10-14)"}, {"series": "On the (10-14) face of a dichloride of the CdCl₂ type, Si(CH₃)₃(NMe₂) hands one NMe₂ to a metal atom, and leaves with one of the surface's halogen atoms", "what_changes": "the compound", "here": "MgCl₂"}], "method": {"slab": "The slab was cut from the crystal, at r²SCAN+rVV10's lattice, as a stoichiometric and nonpolar one whose ending the learned potential PET-MAD chose. Both its sides were relaxed in r²SCAN+rVV10 before its lowest atoms were held. For this record DFT relaxed all but the 18 held atoms of the slab's 72 (Mg₂₄Cl₄₈), in a periodic cell of 13.03 by 13.03 Å at 113° (1.56 nm²) that is 27.5 Å high.", "dft": "Plane-wave PAW DFT, with a cutoff of 510 eV (around which the plane waves fade out), the Γ point alone, Gaussian smearing of 0.02 eV and a dipole correction. Each gas is one molecule in a box, at the same cutoff. Structures were converged on r²SCAN+rVV10's own forces, to 0.03 eV/Å unless a doubt says otherwise, by our optimiser, in which a learned potential only chooses the next point. Each energy is then a single point with a search for lower electronic states, magnetic ones included. The values in HSE06-D3(BJ), rev-vdW-DF2, RPBE and ωB97M-V are such single points on r²SCAN+rVV10's structures, and not those methods' own minima or saddles. RPBE has no dispersion term, so can put a state that dispersion binds, as it does a large adsorbed molecule, far too high.", "search": "Paths were searched with the potential PET-MAD (PET-MAD-S 1.6, learned from r²SCAN without spin), with D3(BJ) added. From 16 choices of reacting atoms it relaxed 192 poses with the bonds half made, tried to climb from 32 of them to saddles, and drove the bonds from 20 other starts, and found 38 paths, repeats included. The choices were of these sorts: Si goes to a bridging Cl of the same Mg atom; Si goes to a bridging Cl that isn't bonded to that Mg atom. 3 of the lowest paths were then tried in DFT. The record gives one that runs downhill from the gas if there is one, and otherwise the lowest, preferring those without side reactions. Each saddle has a negative curvature in DFT, and was followed down on both sides. A lower path, or another reaction altogether, may exist. Any barrier between the gas and the path's start wasn't searched for in DFT. Where a path's products lie above its saddle, it was ranked mostly by their energy in the potential. The potential also searched for deeper bound states, from about 30 starts in which the ligand had already passed. By the potential, none was deep enough for its rise to the products to exceed the path's largest.", "zero_point_terms": "They are harmonic, from the vibrations of 17 atoms at and around the reacting bonds, with all the others held. None is given for a value whose free molecule isn't wholly among those atoms.", "warnings": "The optimiser's points go through the program's interface for dynamics, which can warn of a trajectory's energy whenever the search jumps to an unrelated structure. A real change of electronic state at a given structure shows against its single point, and is then listed as a doubt."}, "known_errors": ["This sort missed our check against the temperatures at which chlorosilanes begin to exchange Cl for F on fluoride powders, which tests only an order. Over 14 cases, the path's highest point over the free reagent in r²SCAN+rVV10 put 16 of 22 like pairs (73%) in the measured order, where the mark was 75% and chance gives 50%. No other reagent or sort of surface was tested. Si(CH₃)₄, which doesn't react, lay above SiCl₄ on 5 of the 5 fluorides that have both values, where the mark was 5 of 6. No single step's measured barrier was found.", "A search with twice the effort and another seed led DFT to a highest saddle or a product over 0.1 eV lower in 8 of 28 repeated cases (by up to 1.19 eV), and to another sort of outcome in 3. On bare oxides alone, it found a lower one in 4 of 7. A finer k-mesh changed 14 cases' energies by 0.003 eV on average (0.4% of their mean size), and by at most 0.01.", "Molecules and crystals passed our check of the changes between like cases, against measured or tabulated enthalpies, which include the vibrations that these energies lack. r²SCAN+rVV10's mean errors, with their shares of the enthalpies' mean size, were 0.17 eV (5%) for 19 sublimations of halides, 0.10 eV (9%) for 13 gaseous dimers and adducts, 0.31 eV (33%) for 9 gas reactions that each exchange two to four F for Cl (half of it from InF₃ alone) and 0.33 eV (35%) for 4 reactions that form gaseous acetylacetonates. In the first two groups its values mostly lie above the enthalpies. On r²SCAN+rVV10's structures the four shares were 4, 8, 50 and 52% in HSE06-D3(BJ); 11, 10, 39 and 46% in rev-vdW-DF2; 43, 42, 41 and 53% in RPBE; 4, 5, 35 and 24% in ωB97M-V.", "Energies are electronic ones, extrapolated to no smearing, with no zero-point, thermal or entropy terms and no spin–orbit coupling. They hold for this slab and coverage, and the slab's size wasn't varied for this case."], "doubts": ["Some of these results are doubtful; see the notes after them."], "reacting_bonds": {"site_and_mechanism": "Si goes to a bridging Cl of the same Mg atom", "bonds_to_form": ["N86–Mg24", "Si73–Cl66"], "bonds_to_break": ["Si73–N86"], "bonds_free_to_break_or_stay": ["Cl66–Mg23", "Cl66–Mg24"]}, "outcome": "One saddle was found on the path.", "values": [{"quantity": "barrier", "definition": "The energy of the saddle less that of the path's start.", "eV": {"r²SCAN+rVV10": 2.34, "HSE06-D3(BJ)": 2.3, "rev-vdW-DF2": 2.16, "RPBE": 2.18, "ωB97M-V": 2.41}, "agreement": "The slab's 4 methods with dispersion span 0.25 eV, or 11% of r²SCAN+rVV10's value.", "zero_point_term_to_add_eV": {"r²SCAN+rVV10": -0.02}}, {"quantity": "saddle's energy from the gas", "definition": "The energy of the saddle less that of the reactants apart. It's negative where the saddle lies below the gas's level.", "eV": {"r²SCAN+rVV10": 1.28, "HSE06-D3(BJ)": 1.2, "rev-vdW-DF2": 1.23, "RPBE": 2.29, "ωB97M-V": 1.23}, "agreement": "The slab's 4 methods with dispersion agree on the sign, and span 0.08 eV, or 6% of r²SCAN+rVV10's value. RPBE, without dispersion, has the same sign as r²SCAN+rVV10."}, {"quantity": "reverse barrier", "definition": "The energy of the saddle less that of the path's end.", "eV": {"r²SCAN+rVV10": 0.17, "HSE06-D3(BJ)": 0.23, "rev-vdW-DF2": 0.16, "RPBE": 0.3, "ωB97M-V": 0.19}, "agreement": "The slab's 4 methods with dispersion span 0.07 eV, or 41% of r²SCAN+rVV10's value.", "zero_point_term_to_add_eV": {"r²SCAN+rVV10": -0.01}}, {"quantity": "largest rise", "definition": "Each method's own largest rise from one state to a later one, between the reactants and the products, among the states that it calculated. In r²SCAN+rVV10 it's from the path's start to the saddle.", "eV": {"r²SCAN+rVV10": 2.34, "HSE06-D3(BJ)": 2.3, "rev-vdW-DF2": 2.16, "RPBE": 2.29, "ωB97M-V": 2.41}, "agreement": "The slab's 4 methods with dispersion span 0.25 eV, or 11% of r²SCAN+rVV10's value.", "zero_point_term_to_add_eV": {"r²SCAN+rVV10": -0.02}}, {"quantity": "adsorption energy", "definition": "The energy of the path's start less that of the reactants apart. It's negative where the gas binds, before it reacts. Only places near the reacting sites were searched.", "eV": {"r²SCAN+rVV10": -1.05, "HSE06-D3(BJ)": -1.09, "rev-vdW-DF2": -0.94, "RPBE": 0.11, "ωB97M-V": -1.18}, "agreement": "The slab's 4 methods with dispersion agree on the sign, and span 0.24 eV, or 23% of r²SCAN+rVV10's value. RPBE, without dispersion, has the opposite sign to r²SCAN+rVV10."}, {"quantity": "reaction energy", "definition": "The energy of the products apart less that of the reactants apart. It's negative where the step releases energy. The surface after was relaxed from this path's end, and may not be in its lowest form.", "eV": {"r²SCAN+rVV10": 0.43, "HSE06-D3(BJ)": 0.42, "rev-vdW-DF2": 0.37, "RPBE": 0.5, "ωB97M-V": 0.42}, "agreement": "The slab's 4 methods with dispersion agree on the sign, and span 0.06 eV, or 14% of r²SCAN+rVV10's value. RPBE, without dispersion, has the same sign as r²SCAN+rVV10."}, {"quantity": "reaction energy before anything leaves", "definition": "The energy of the path's end less that of the reactants apart.", "eV": {"r²SCAN+rVV10": 1.11, "HSE06-D3(BJ)": 0.98, "rev-vdW-DF2": 1.07, "RPBE": 1.99, "ωB97M-V": 1.04}, "agreement": "The slab's 4 methods with dispersion agree on the sign, and span 0.13 eV, or 12% of r²SCAN+rVV10's value. RPBE, without dispersion, has the same sign as r²SCAN+rVV10."}, {"quantity": "desorption energy of what leaves", "definition": "The energy of the products apart less that of the path's end. It includes the surface's relaxation afterwards, and no barrier to it was searched for.", "eV": {"r²SCAN+rVV10": -0.68, "HSE06-D3(BJ)": -0.55, "rev-vdW-DF2": -0.69, "RPBE": -1.49, "ωB97M-V": -0.62}, "agreement": "The slab's 4 methods with dispersion agree on the sign, and span 0.14 eV, or 21% of r²SCAN+rVV10's value. RPBE, without dispersion, has the same sign as r²SCAN+rVV10."}], "notes": ["No rate is given, since the barrier or the vibrations that were calculated don't support one."], "states": {"about": "All of these are r²SCAN+rVV10's, unless a key names another method. An atom's number is its place in the cell, and a bonded neighbour is any atom within about 1.3 times the sum of the covalent radii, which at a saddle can be a mere contact. Energies count from the surface before the step, with any arriving gas far away. An imaginary wavenumber is from DFT's curvature along a direction that the optimiser's model gave, so its size is a lower limit. A slab's gap and edges are those of the whole thin slab at its k-points, surface states and underside included, so they aren't the material's own. Where a molecule has no bound empty level, its LUMO is a state of its box. The dipole is the whole cell's, and is positive where its positive end is on top.", "in_order": [{"state": "the surface before the step", "is": "a minimum", "lengths_Å": {"Cl66–Mg23": 2.39, "Cl66–Mg24": 2.39}, "bonded_neighbours_Å": {"Mg23": "Cl66 2.39, Cl65 2.39, Cl46 2.44, Cl56 2.56, Cl58 2.56", "Mg24": "Cl66 2.39, Cl61 2.39, Cl48 2.44, Cl58 2.56, Cl59 2.56", "Cl66": "Mg24 2.39, Mg23 2.39"}, "bader_charges_e": {"Mg23": 1.74, "Mg24": 1.74, "Cl66": -0.86}, "gap_eV": {"r²SCAN+rVV10": 6.11, "HSE06-D3(BJ)": 6.69}, "band_edges_from_the_vacuum_eV": {"r²SCAN+rVV10": {"highest_filled": -7.84, "lowest_empty": -1.73}, "HSE06-D3(BJ)": {"highest_filled": -8.43, "lowest_empty": -1.74}}, "dipole_e_Å": 0.01}, {"state": "the arriving gas", "is": "a molecule of SiC₅H₁₅N", "lengths_Å": {"Si73–N86": 1.74}, "bonded_neighbours_Å": {"Si73": "N86 1.74, C82 1.87, C78 1.87, C74 1.88", "N86": "C88 1.45, C87 1.45, Si73 1.74"}, "bader_charges_e": {"Si73": 3.02, "N86": -1.51}, "homo_lumo_gap_eV": {"r²SCAN+rVV10": 4.76, "HSE06-D3(BJ)": 5.12}}, {"state": "the path's start", "is": "a minimum", "energy_eV": -1.05, "lengths_Å": {"N86–Mg24": 2.29, "Si73–Cl66": 3.67, "Si73–N86": 1.81, "Cl66–Mg23": 2.38, "Cl66–Mg24": 2.44}, "bonded_neighbours_Å": {"Mg23": "Cl66 2.38, Cl65 2.40, Cl46 2.43, Cl58 2.54, Cl56 2.57", "Mg24": "N86 2.29, Cl66 2.44, Cl61 2.45, Cl58 2.59, Cl59 2.59, Cl48 2.72", "Cl66": "Mg23 2.38, Mg24 2.44", "Si73": "N86 1.81, C78 1.86, C74 1.87, C82 1.88", "N86": "C87 1.49, C88 1.49, Si73 1.81, Mg24 2.29"}, "bader_charges_e": {"Mg23": 1.74, "Mg24": 1.74, "Cl66": -0.85, "Si73": 2.98, "N86": -1.52, "sum over the atoms from the gas": 0.0}, "gap_eV": {"r²SCAN+rVV10": 5.76, "HSE06-D3(BJ)": 6.41}, "dipole_e_Å": 0.75}, {"state": "the saddle", "is": "a saddle", "energy_eV": 1.28, "lengths_Å": {"N86–Mg24": 2.02, "Si73–Cl66": 2.29, "Si73–N86": 2.85, "Cl66–Mg23": 2.54, "Cl66–Mg24": 2.64}, "angles_deg": {"Si73–N86–Mg24": 99, "Cl66–Mg24–N86": 85, "N86–Si73–Cl66": 75, "Mg23–Cl66–Si73": 116, "Mg24–Cl66–Si73": 98}, "imaginary_wavenumber_per_cm": 94, "bonded_neighbours_Å": {"Mg23": "Cl65 2.38, Cl46 2.41, Cl58 2.45, Cl56 2.49, Cl66 2.54", "Mg24": "N86 2.02, Cl61 2.44, Cl59 2.55, Cl66 2.64, Cl48 2.69, Cl58 2.71", "Cl66": "Si73 2.29, Mg23 2.54, Mg24 2.64", "Si73": "C78 1.85, C74 1.86, C82 1.87, Cl66 2.29", "N86": "C87 1.45, C88 1.46, Mg24 2.02"}, "bader_charges_e": {"Mg23": 1.73, "Mg24": 1.73, "Cl66": -0.84, "Si73": 2.86, "N86": -1.29}, "gap_eV": {"r²SCAN+rVV10": 2.86, "HSE06-D3(BJ)": 3.48}, "dipole_e_Å": 0.24}, {"state": "the path's end", "is": "a minimum", "energy_eV": 1.11, "lengths_Å": {"N86–Mg24": 1.96, "Si73–Cl66": 2.19, "Si73–N86": 3.83, "Cl66–Mg23": 2.54, "Cl66–Mg24": 3.09}, "bonded_neighbours_Å": {"Mg23": "Cl65 2.38, Cl46 2.41, Cl58 2.45, Cl56 2.49, Cl66 2.54", "Mg24": "N86 1.96, Cl61 2.44, Cl59 2.51, Cl58 2.61, Cl48 2.85", "Cl66": "Si73 2.19, Mg23 2.54", "Si73": "C78 1.84, C82 1.85, C74 1.85, Cl66 2.19", "N86": "C88 1.44, C87 1.44, Mg24 1.96"}, "bader_charges_e": {"Mg23": 1.74, "Mg24": 1.73, "Cl66": -0.83, "Si73": 2.92, "N86": -1.35}, "gap_eV": {"r²SCAN+rVV10": 2.2, "HSE06-D3(BJ)": 2.86}, "dipole_e_Å": 0.18}, {"state": "the surface after the step", "is": "a minimum", "lengths_Å": {"N86–Mg24": 2.08}, "bonded_neighbours_Å": {"Mg23": "N86 2.08, Cl65 2.43, Cl46 2.46, Cl58 2.58, Cl56 2.59", "Mg24": "N86 2.08, Cl61 2.43, Cl48 2.46, Cl58 2.57, Cl59 2.59", "N86": "C87 1.47, C88 1.48, Mg24 2.08, Mg23 2.08"}, "bader_charges_e": {"Mg23": 1.73, "Mg24": 1.73, "N86": -1.42}, "gap_eV": {"r²SCAN+rVV10": 4.32, "HSE06-D3(BJ)": 5.02}, "band_edges_from_the_vacuum_eV": {"r²SCAN+rVV10": {"highest_filled": -5.89, "lowest_empty": -1.57}, "HSE06-D3(BJ)": {"highest_filled": -6.58, "lowest_empty": -1.57}}, "dipole_e_Å": 0.14, "other_bonds_since_the_reactants": "Mg23–N86 formed"}, {"state": "the leaving gas", "is": "a molecule of SiC₃H₉Cl", "lengths_Å": {"Si73–Cl66": 2.08}, "bonded_neighbours_Å": {"Cl66": "Si73 2.08", "Si73": "C78 1.86, C82 1.86, C74 1.86, Cl66 2.08"}, "bader_charges_e": {"Cl66": -0.81, "Si73": 2.96}, "homo_lumo_gap_eV": {"r²SCAN+rVV10": 7.08, "HSE06-D3(BJ)": 7.34}}]}, "structures": {"about": "Positions in Å of the reacting groups and the atoms that hold them, with the vacuum along +z. The minima and saddles are r²SCAN+rVV10's. The slab is periodic in its plane, so two bonded atoms may be printed a cell apart.", "the path's start": "Mg23 6.79 3.72 13.82; Mg24 9.92 1.88 14.35; Cl46 6.93 3.97 11.41; Cl48 10.00 1.98 11.63; Cl56 6.25 6.23 13.97; Cl58 9.25 4.35 13.96; Cl59 12.46 2.23 13.98; Cl61 10.53 -0.49 14.31; Cl65 4.47 3.48 14.36; Cl66 7.52 1.49 14.17; Si73 8.70 2.15 17.58; C74 9.11 2.57 19.36; H75 8.21 2.41 19.96; H76 9.89 1.95 19.79; H77 9.39 3.62 19.48; C78 8.10 0.39 17.50; H79 8.71 -0.27 18.12; H80 7.08 0.34 17.87; H81 8.09 -0.01 16.48; C82 7.41 3.39 17.01; H83 7.83 4.20 16.41; H84 6.61 2.90 16.46; H85 6.95 3.87 17.88; N86 10.20 2.29 16.58; C87 11.19 1.30 17.08; C88 10.81 3.64 16.77; H89 10.82 0.29 16.95; H90 11.42 1.47 18.14; H91 12.13 1.41 16.53; H92 10.09 4.43 16.56; H93 11.17 3.76 17.80; H94 11.66 3.77 16.09", "the saddle": "Mg23 6.82 3.96 13.89; Mg24 10.04 1.80 14.39; Cl46 6.92 3.97 11.48; Cl48 9.98 1.99 11.71; Cl56 6.27 6.38 13.96; Cl58 9.23 4.36 13.99; Cl59 12.53 2.20 14.04; Cl61 10.53 -0.57 14.05; Cl65 4.54 3.62 14.48; Cl66 7.41 1.58 14.52; Si73 7.24 1.05 16.74; C74 7.40 2.39 18.02; H75 6.54 2.32 18.69; H76 8.33 2.30 18.59; H77 7.39 3.38 17.57; C78 8.07 -0.60 16.95; H79 8.75 -0.60 17.80; H80 7.30 -1.36 17.12; H81 8.64 -0.89 16.07; C82 5.40 0.75 16.64; H83 4.84 1.68 16.50; H84 5.12 0.07 15.84; H85 5.09 0.31 17.59; N86 9.94 1.92 16.40; C87 10.83 1.02 17.11; C88 10.18 3.25 16.96; H89 10.76 0.00 16.73; H90 10.61 0.98 18.19; H91 11.89 1.33 17.04; H92 9.44 3.97 16.61; H93 10.15 3.24 18.06; H94 11.18 3.64 16.68", "the path's end": "Mg23 6.75 3.90 13.88; Mg24 10.25 1.99 14.59; Cl46 6.91 3.96 11.48; Cl48 10.01 2.01 11.75; Cl56 6.24 6.34 13.98; Cl58 9.15 4.30 14.06; Cl59 12.68 2.26 13.99; Cl61 10.54 -0.40 14.26; Cl65 4.44 3.60 14.40; Cl66 7.21 1.46 14.44; Si73 6.68 1.22 16.56; C74 7.01 2.88 17.29; H75 6.84 2.84 18.37; H76 8.05 3.17 17.12; H77 6.33 3.65 16.89; C78 7.80 -0.14 17.10; H79 8.84 0.17 17.01; H80 7.60 -0.39 18.15; H81 7.65 -1.04 16.50; C82 4.90 0.74 16.62; H83 4.25 1.46 16.11; H84 4.73 -0.25 16.19; H85 4.60 0.71 17.67; N86 10.37 2.27 16.53; C87 11.08 1.30 17.32; C88 10.52 3.56 17.16; H89 11.02 0.30 16.90; H90 10.70 1.24 18.36; H91 12.16 1.54 17.43; H92 10.00 4.35 16.61; H93 10.12 3.57 18.20; H94 11.58 3.87 17.25"}, "notes_on_the_results": {"doubts": ["What leaves is still bonded at the path's end (Mg23–Cl66), yet its leaving costs little or nothing. The surface's rearrangement afterwards probably hides that cost, so the desorption energy and the largest rise may be far too low."]}, "run_times": ["search for a molecule's low forms with the learned potential OrbMol-v2, 2 runs (14 to 22 atoms): 32 to 108 s each on 8 vCPUs (AMD EPYC).", "search for the step's paths with the learned potential PET-MAD and D3(BJ) (94 atoms): 4,398 s on 16 vCPUs (AMD EPYC).", "r²SCAN+rVV10 relaxation, with the learned potential PET-MAD choosing the steps, 7 runs (72 to 94 atoms): 41 to 202 s each on 16 vCPUs (AMD EPYC, Intel Xeon).", "r²SCAN+rVV10 single point, with a search for lower electronic states, 10 runs (72 to 94 atoms): 41 to 187 s each on 16 vCPUs (AMD EPYC, Intel Xeon).", "r²SCAN+rVV10 relaxation of a molecule in the DFT code, with the learned potential PET-MAD choosing the steps, 3 runs (14 to 22 atoms): 28 to 59 s each on 8 vCPUs (AMD EPYC, Intel Xeon).", "r²SCAN+rVV10 single point of a molecule in the DFT code, with a search for lower electronic states, 5 runs (14 to 22 atoms): 41 to 99 s each on 8 vCPUs (AMD EPYC, Intel Xeon).", "r²SCAN+rVV10 search for saddles and their ends in the DFT code, with the learned potential PET-MAD choosing the steps (94 atoms): 1,168 s on 16 vCPUs (Intel Xeon).", "rev-vdW-DF2 single point of a molecule in the DFT code, with a search for lower electronic states, 4 runs (14 to 22 atoms): 28 to 68 s each on 8 vCPUs (AMD EPYC, Intel Xeon).", "RPBE single point of a molecule in the DFT code, with a search for lower electronic states, 4 runs (14 to 22 atoms): 16 to 38 s each on 8 vCPUs (AMD EPYC, Intel Xeon).", "HSE06-D3(BJ) single point of a molecule in the DFT code, with a search for lower electronic states, 2 runs (22 atoms): 9 to 21 s each on one H200.", "ωB97M-V single point of a molecule in the DFT code, with a search for lower electronic states (22 atoms): 18 s on one H100.", "HSE06-D3(BJ) single point of a molecule in the DFT code, with a search for lower electronic states, 2 runs (14 atoms): 38 to 60 s each on 8 vCPUs (AMD EPYC, Intel Xeon).", "ωB97M-V single point of a molecule in the DFT code, with a search for lower electronic states (14 atoms): 103 s on 8 vCPUs (Intel Xeon).", "rev-vdW-DF2 single point, with a search for lower electronic states, 3 runs (72 to 80 atoms): 34 to 47 s each on 16 vCPUs (AMD EPYC).", "RPBE single point, with a search for lower electronic states, 3 runs (72 to 80 atoms): 21 to 33 s each on 16 vCPUs (AMD EPYC, Intel Xeon).", "HSE06-D3(BJ) single point, with a search for lower electronic states, 2 runs (72 to 80 atoms): 135 to 220 s each on 16 vCPUs (AMD EPYC).", "ωB97M-V single point, with a search for lower electronic states, 2 runs (72 to 80 atoms): 485 to 1,694 s each on 16 vCPUs (AMD EPYC, Intel Xeon).", "rev-vdW-DF2 single points on 4 structures in the DFT code, with a search for lower electronic states (94 atoms): 594 s on 16 vCPUs (Intel Xeon).", "RPBE single points on 4 structures in the DFT code, with a search for lower electronic states (94 atoms): 191 s on 16 vCPUs (AMD EPYC 9755).", "HSE06-D3(BJ) single points on 4 structures in the DFT code, with a search for lower electronic states (94 atoms): 54 s on one H100.", "ωB97M-V single points on 4 structures in the DFT code, with a search for lower electronic states (94 atoms): 110 s on one H100.", "r²SCAN+rVV10 force constants by finite differences in the DFT code, 5 runs (72 to 94 atoms): 370 to 1,572 s each on 16 vCPUs (AMD EPYC, AMD EPYC 9755, Intel Xeon).", "r²SCAN+rVV10 force constants by finite differences in the DFT code, 2 runs (14 to 22 atoms): 214 to 316 s each on 8 vCPUs (AMD EPYC, AMD EPYC 9755).", "search for bound states with the learned potential PET-MAD and D3(BJ) (94 atoms): 257 s on 16 vCPUs (AMD EPYC).", "HSE06-D3(BJ) single point, with a search for lower electronic states (72 atoms): 16 s on one H200.", "ωB97M-V single point, with a search for lower electronic states (72 atoms): 29 s on one H200.", "search for low forms with the learned potential PET-MAD and D3(BJ) (80 atoms): 420 s on 16 vCPUs (Intel Xeon).", "r²SCAN+rVV10 relaxation of a molecule in the DFT code, with the learned potential OrbMol-v2 choosing the steps, 2 runs (14 to 22 atoms): 33 to 61 s each on 16 vCPUs (AMD EPYC).", "ωB97M-V single point of a molecule in the DFT code, with a search for lower electronic states, 2 runs (14 to 22 atoms): 19 s each on one H200.", "a run of the DFT code that needed more memory (14 atoms): 87 s on 8 vCPUs (AMD EPYC)."]}